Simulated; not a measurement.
{"series": "Si adatoms on metals' bcc (211) faces", "what_changes": "the substrate's metal", "about": "These values are gathered from the members' own records, and the series may have further members that aren't given here. A pair of members is compared in the methods that have both. The methods disagree on it if two put it in opposite orders, each by more than any stated margin, and it's otherwise too close to tell if one is within that margin. Signs are counted likewise. A percentage is null where the mean size is within the margin. Agreement between methods doesn't show that they're right.", "quantities": [{"quantity": "barrier for hopping, in the easiest direction, in eV", "methods_and_checks": ["Plane-wave PAW in the DFT code. Sites and paths were searched on a learned potential that was corrected to each member's first method, and were converged in every semilocal one, while any hybrid's values are single points. A barrier for hopping is the highest saddle on the lowest route that was found from the adatom's lowest site to a copy of it, less that site's energy. On flat faces, mostly of metals, r²SCAN+rVV10's barriers have a median error of 26% against 87 measurements, which misses our mark of 20%."], "members": [{"member": "Mo(211)", "note": "Its own record lists a doubt.", "r²SCAN+rVV10": 0.614, "PBEsol": 0.574, "RPBE": 0.537}, {"member": "W(211)", "note": "Its own record lists a doubt.", "PBEsol": 0.6, "r²SCAN+rVV10": 0.649, "RPBE": 0.572}], "agreement": {"margin": 0.02, "all methods": {"on_each_member's_sign": {"agree": 2, "disagree": 0}, "on_each_pair's_order": {"agree": 1, "disagree": 0}}, "PBEsol against r²SCAN+rVV10": {"on_each_member's_sign": {"agree": 2, "disagree": 0}, "on_each_pair's_order": {"agree": 1, "disagree": 0}, "mean_difference": -0.0445, "mean_absolute_difference_as_percent_of_the_mean_size": 7.0, "mean_absolute_difference_in_changes_between_members_as_percent_of_their_mean_size": 25.7}, "RPBE against r²SCAN+rVV10": {"on_each_member's_sign": {"agree": 2, "disagree": 0}, "on_each_pair's_order": {"agree": 1, "disagree": 0}, "mean_difference": -0.077, "mean_absolute_difference_as_percent_of_the_mean_size": 12.2, "mean_absolute_difference_in_changes_between_members_as_percent_of_their_mean_size": 0.0}}}, {"quantity": "barrier for hopping, in any other direction, in eV", "methods_and_checks": ["Plane-wave PAW in the DFT code. Sites and paths were searched on a learned potential that was corrected to each member's first method, and were converged in every semilocal one, while any hybrid's values are single points. A barrier for hopping is the highest saddle on the lowest route that was found from the adatom's lowest site to a copy of it, less that site's energy. On flat faces, mostly of metals, r²SCAN+rVV10's barriers have a median error of 26% against 87 measurements, which misses our mark of 20%."], "members": [{"member": "Mo(211)", "note": "Its own record lists a doubt.", "r²SCAN+rVV10": 1.968, "PBEsol": 1.982, "RPBE": 1.742}, {"member": "W(211)", "note": "Its own record lists a doubt.", "PBEsol": 1.863, "r²SCAN+rVV10": 1.862, "RPBE": 1.629}], "agreement": {"margin": 0.02, "all methods": {"on_each_member's_sign": {"agree": 2, "disagree": 0}, "on_each_pair's_order": {"agree": 1, "disagree": 0}}, "PBEsol against r²SCAN+rVV10": {"on_each_member's_sign": {"agree": 2, "disagree": 0}, "on_each_pair's_order": {"agree": 1, "disagree": 0}, "mean_difference": 0.0075, "mean_absolute_difference_as_percent_of_the_mean_size": 0.4, "mean_absolute_difference_in_changes_between_members_as_percent_of_their_mean_size": 12.3}, "RPBE against r²SCAN+rVV10": {"on_each_member's_sign": {"agree": 2, "disagree": 0}, "on_each_pair's_order": {"agree": 1, "disagree": 0}, "mean_difference": -0.23, "mean_absolute_difference_as_percent_of_the_mean_size": 12.0, "mean_absolute_difference_in_changes_between_members_as_percent_of_their_mean_size": 6.6}}}, {"quantity": "barrier for exchange with a surface atom, in eV", "methods_and_checks": ["Plane-wave PAW in the DFT code. Sites and paths were searched on a learned potential that was corrected to each member's first method, and were converged in every semilocal one, while any hybrid's values are single points. In an exchange the adatom takes a surface atom's place, and that atom becomes the adatom. On flat faces, mostly of metals, r²SCAN+rVV10's barriers have a median error of 26% against 87 measurements, which misses our mark of 20%."], "members": [{"member": "Mo(211)", "note": "Its own record lists a doubt.", "r²SCAN+rVV10": 1.77, "PBEsol": 1.68, "RPBE": 1.559}, {"member": "W(211)", "note": "Its own record lists a doubt.", "PBEsol": 2.303, "r²SCAN+rVV10": 2.464, "RPBE": 2.205}], "agreement": {"margin": 0.02, "all methods": {"on_each_member's_sign": {"agree": 2, "disagree": 0}, "on_each_pair's_order": {"agree": 1, "disagree": 0}}, "PBEsol against r²SCAN+rVV10": {"on_each_member's_sign": {"agree": 2, "disagree": 0}, "on_each_pair's_order": {"agree": 1, "disagree": 0}, "mean_difference": -0.126, "mean_absolute_difference_as_percent_of_the_mean_size": 5.9, "mean_absolute_difference_in_changes_between_members_as_percent_of_their_mean_size": 10.2}, "RPBE against r²SCAN+rVV10": {"on_each_member's_sign": {"agree": 2, "disagree": 0}, "on_each_pair's_order": {"agree": 1, "disagree": 0}, "mean_difference": -0.235, "mean_absolute_difference_as_percent_of_the_mean_size": 11.1, "mean_absolute_difference_in_changes_between_members_as_percent_of_their_mean_size": 6.9}}}, {"quantity": "adsorption energy, in eV", "methods_and_checks": ["Plane-wave PAW in the DFT code. Sites and paths were searched on a learned potential that was corrected to each member's first method, and were converged in every semilocal one, while any hybrid's values are single points. An adsorption energy is from the clean slab and the free atom, and is negative where the atom binds. Against 26 measured adsorption energies of metal atoms, nearly all on metals, r²SCAN+rVV10's median error is 26% (0.53 eV; always guessing the measured median gives 15%), and it binds too strongly in 21. That misses our mark of 10%."], "members": [{"member": "Mo(211)", "note": "Its own record lists a doubt.", "r²SCAN+rVV10": -6.357, "PBEsol": -6.501, "RPBE": -5.596}, {"member": "W(211)", "note": "Its own record lists a doubt.", "PBEsol": -6.61, "r²SCAN+rVV10": -6.511, "RPBE": -5.723}], "agreement": {"margin": 0.02, "all methods": {"on_each_member's_sign": {"agree": 2, "disagree": 0}, "on_each_pair's_order": {"agree": 1, "disagree": 0}}, "PBEsol against r²SCAN+rVV10": {"on_each_member's_sign": {"agree": 2, "disagree": 0}, "on_each_pair's_order": {"agree": 1, "disagree": 0}, "mean_difference": -0.122, "mean_absolute_difference_as_percent_of_the_mean_size": 1.9, "mean_absolute_difference_in_changes_between_members_as_percent_of_their_mean_size": 29.2}, "RPBE against r²SCAN+rVV10": {"on_each_member's_sign": {"agree": 2, "disagree": 0}, "on_each_pair's_order": {"agree": 1, "disagree": 0}, "mean_difference": 0.775, "mean_absolute_difference_as_percent_of_the_mean_size": 12.0, "mean_absolute_difference_in_changes_between_members_as_percent_of_their_mean_size": 17.5}}}]}